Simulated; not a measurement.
{"title": "On SnF₄(001), AlCl(CH₃)₂ hands one CH₃ to one Sn atom, and leaves with one of the surface's halogen atoms", "sort": "barrier of a ligand exchange", "process": "A model of a step in thermal atomic layer etching. Materials and reagents are varied systematically, so this pair needn't be a known or workable etch.", "equation": "F* + AlCl(CH₃)₂ → CH₃* + AlFCl(CH₃)", "notation": "A star marks what is bound to the surface. Each gas is the one written molecule, though some would condense or form dimers, as those of Al and Ga do strongly.", "surface": "SnF₄(001). The reacting atom is one of the top Sn atoms, chosen for its low coordination. It starts with 6 F as neighbours, of which 2 F are terminal. Only paths that hand the ligand to that atom were searched.", "series": [{"series": "On fluorides and fluorinated surfaces, AlCl(CH₃)₂ hands one CH₃ to a metal atom, and leaves with one of the surface's halogen atoms", "what_changes": "the surface", "here": "SnF₄(001)"}, {"series": "On SnF₄(001), a reagent hands one CH₃ to one Sn atom, and leaves with one of the surface's halogen atoms", "what_changes": "the reagent", "here": "AlCl(CH₃)₂"}, {"series": "On SnF₄(001), a compound of Al hands one CH₃ to one Sn atom, and leaves with one of the surface's halogen atoms", "what_changes": "the ligands that stay", "here": "AlCl(CH₃)₂"}, {"series": "On SnF₄(001), AlCl(CH₃)₂ hands one CH₃ after another to one Sn atom", "what_changes": "the number that the atom has already", "here": 0}], "method": {"slab": "The slab was cut from the crystal, at r²SCAN+rVV10's lattice, as a stoichiometric and nonpolar one whose ending the learned potential PET-MAD chose. Both its sides were relaxed in r²SCAN+rVV10 before its lowest atoms were held. For this record DFT relaxed all but the 40 held atoms of the slab's 150 (Sn₃₀F₁₂₀), in a periodic cell of 12.84 by 12.84 Å at 90° (1.65 nm²) that is 27.5 Å high.", "dft": "Plane-wave PAW DFT, with a cutoff of 570 eV (around which the plane waves fade out), the Γ point alone, Gaussian smearing of 0.02 eV and a dipole correction. Each gas is one molecule in a box, at the same cutoff. Structures were converged on r²SCAN+rVV10's own forces, to 0.03 eV/Å unless a doubt says otherwise, by our optimiser, in which a learned potential only chooses the next point. Each energy is then a single point with a search for lower electronic states, magnetic ones included. The values in HSE06-D3(BJ), rev-vdW-DF2 and RPBE are such single points on r²SCAN+rVV10's structures, and not those methods' own minima or saddles. RPBE has no dispersion term, so can put a state that dispersion binds, as it does a large adsorbed molecule, far too high.", "search": "Paths were searched with the potential PET-MAD (PET-MAD-S 1.6, learned from r²SCAN without spin), with D3(BJ) added. From 30 choices of reacting atoms it relaxed 224 poses with the bonds half made, tried to climb from 32 of them to saddles, and drove the bonds from 20 other starts, and found 12 paths, repeats included. The choices were of these sorts: Al goes to a terminal F of the same Sn atom; Al goes to a terminal F that isn't bonded to that Sn atom; Al goes to a bridging F of the same Sn atom. 3 of the lowest paths were then tried in DFT. The record gives one that runs downhill from the gas if there is one, and otherwise the lowest, preferring those without side reactions. Each saddle has a negative curvature in DFT, and was followed down on both sides. A lower path, or another reaction altogether, may exist. Any barrier between the gas and the path's start wasn't searched for in DFT. Where a path's products lie above its saddle, it was ranked mostly by their energy in the potential. The potential also searched for deeper bound states, from about 30 starts in which the ligand had already passed. In r²SCAN+rVV10, none had a rise to the products over 0.1 eV above the path's largest.", "zero_point_terms": "They are harmonic, from the vibrations of 17 atoms at and around the reacting bonds, with all the others held.", "warnings": "The optimiser's points go through the program's interface for dynamics, which can warn of a trajectory's energy whenever the search jumps to an unrelated structure. A real change of electronic state at a given structure shows against its single point, and is then listed as a doubt."}, "known_errors": ["This sort missed our check against the temperatures at which chlorosilanes begin to exchange Cl for F on fluoride powders, which tests only an order. Over 14 cases, the path's highest point over the free reagent in r²SCAN+rVV10 put 16 of 22 like pairs (73%) in the measured order, where the mark was 75% and chance gives 50%. No other reagent or sort of surface was tested. Si(CH₃)₄, which doesn't react, lay above SiCl₄ on 5 of the 5 fluorides that have both values, where the mark was 5 of 6. No single step's measured barrier was found.", "A search with twice the effort and another seed led DFT to a highest saddle or a product over 0.1 eV lower in 8 of 28 repeated cases (by up to 1.19 eV), and to another sort of outcome in 3. On bare oxides alone, it found a lower one in 4 of 7. A finer k-mesh changed 14 cases' energies by 0.003 eV on average (0.4% of their mean size), and by at most 0.01.", "Molecules and crystals passed our check of the changes between like cases, against measured or tabulated enthalpies, which include the vibrations that these energies lack. r²SCAN+rVV10's mean errors, with their shares of the enthalpies' mean size, were 0.17 eV (5%) for 19 sublimations of halides, 0.10 eV (9%) for 13 gaseous dimers and adducts, 0.31 eV (33%) for 9 gas reactions that each exchange two to four F for Cl (half of it from InF₃ alone) and 0.33 eV (35%) for 4 reactions that form gaseous acetylacetonates. In the first two groups its values mostly lie above the enthalpies. On r²SCAN+rVV10's structures the four shares were 4, 8, 50 and 52% in HSE06-D3(BJ); 11, 10, 39 and 46% in rev-vdW-DF2; 43, 42, 41 and 53% in RPBE; 4, 5, 35 and 24% in ωB97M-V.", "Energies are electronic ones, extrapolated to no smearing, with no zero-point, thermal or entropy terms and no spin–orbit coupling. They hold for this slab and coverage, and the slab's size wasn't varied for this case."], "doubts": ["Some of these results are doubtful; see the notes after them."], "reacting_bonds": {"site_and_mechanism": "Al goes to a terminal F of the same Sn atom", "bonds_to_form": ["C157–Sn13", "Al151–F79"], "bonds_to_break": ["Al151–C157"], "bonds_free_to_break_or_stay": ["F79–Sn13"]}, "outcome": "One saddle was found on the path. The step's largest rise is from the path's end to the products apart.", "values": [{"quantity": "barrier", "definition": "The energy of the saddle less that of the adsorbed complex. The path itself starts 0.25 eV above the latter, and no barrier between those two was calculated.", "eV": {"r²SCAN+rVV10": 0.57, "HSE06-D3(BJ)": 0.61, "rev-vdW-DF2": 0.59, "RPBE": 0.67}, "agreement": "The slab's 3 methods with dispersion span 0.04 eV, or 7% of r²SCAN+rVV10's value.", "zero_point_term_to_add_eV": {"r²SCAN+rVV10": 0.02}}, {"quantity": "saddle's energy from the gas", "definition": "The energy of the saddle less that of the reactants apart. It's negative where the saddle lies below the gas's level.", "eV": {"r²SCAN+rVV10": -0.35, "HSE06-D3(BJ)": -0.15, "rev-vdW-DF2": -0.12, "RPBE": 0.89}, "agreement": "The slab's 3 methods with dispersion agree on the sign, and span 0.23 eV, or 66% of r²SCAN+rVV10's value. RPBE, without dispersion, has the opposite sign to r²SCAN+rVV10.", "zero_point_term_to_add_eV": {"r²SCAN+rVV10": 0.06}}, {"quantity": "reverse barrier", "definition": "The energy of the saddle less that of the path's end.", "eV": {"r²SCAN+rVV10": 2.68, "HSE06-D3(BJ)": 2.79, "rev-vdW-DF2": 2.7, "RPBE": 2.68}, "agreement": "The slab's 3 methods with dispersion span 0.11 eV, or 4% of r²SCAN+rVV10's value.", "zero_point_term_to_add_eV": {"r²SCAN+rVV10": -0.02}}, {"quantity": "largest rise", "definition": "Each method's own largest rise from one state to a later one, between the reactants and the products, among the states that it calculated. In r²SCAN+rVV10 it's from the path's end to the products apart.", "eV": {"HSE06-D3(BJ)": 1.03, "rev-vdW-DF2": 0.91, "RPBE": 0.89}, "zero_point_term_to_add_eV": {"r²SCAN+rVV10": -0.04}}, {"quantity": "adsorption energy", "definition": "The energy of the adsorbed complex less that of the reactants apart. It's negative where the gas binds. That state is a chemically bound adduct, with Al151–F46 formed. Only places near the reacting sites were searched.", "eV": {"r²SCAN+rVV10": -0.92, "HSE06-D3(BJ)": -0.75, "rev-vdW-DF2": -0.7, "RPBE": 0.23}, "agreement": "The slab's 3 methods with dispersion agree on the sign, and span 0.22 eV, or 24% of r²SCAN+rVV10's value. RPBE, without dispersion, has the opposite sign to r²SCAN+rVV10.", "zero_point_term_to_add_eV": {"r²SCAN+rVV10": 0.04}}, {"quantity": "reaction energy", "definition": "The energy of the products apart less that of the reactants apart. It's negative where the step releases energy. The surface after was relaxed from this path's end, and may not be in its lowest form.", "eV": {"r²SCAN+rVV10": -1.84, "HSE06-D3(BJ)": -1.91, "rev-vdW-DF2": -1.91, "RPBE": -1.69}, "agreement": "The slab's 3 methods with dispersion agree on the sign, and span 0.07 eV, or 4% of r²SCAN+rVV10's value. RPBE, without dispersion, has the same sign as r²SCAN+rVV10.", "zero_point_term_to_add_eV": {"r²SCAN+rVV10": 0.04}}, {"quantity": "reaction energy before anything leaves", "definition": "The energy of the path's end less that of the reactants apart.", "eV": {"r²SCAN+rVV10": -3.04, "HSE06-D3(BJ)": -2.94, "rev-vdW-DF2": -2.82, "RPBE": -1.78}, "agreement": "The slab's 3 methods with dispersion agree on the sign, and span 0.22 eV, or 7% of r²SCAN+rVV10's value. RPBE, without dispersion, has the same sign as r²SCAN+rVV10.", "zero_point_term_to_add_eV": {"r²SCAN+rVV10": 0.08}}, {"quantity": "desorption energy of what leaves", "definition": "The energy of the products apart less that of the path's end. It includes the surface's relaxation afterwards, and no barrier to it was searched for.", "eV": {"HSE06-D3(BJ)": 1.03, "rev-vdW-DF2": 0.91, "RPBE": 0.1}, "zero_point_term_to_add_eV": {"r²SCAN+rVV10": -0.04}}], "rate_constants": {"about": "log₁₀ of rates in s⁻¹ over one saddle at one site, by harmonic transition-state theory. Each takes its method's energies, and r²SCAN+rVV10's quantum vibrations of the atoms that the zero-point terms cover, with those under 50 cm⁻¹ raised to that. The spread is that of the methods with dispersion. It isn't the whole error, since tunnelling, other paths, anharmonic motion and the other atoms' entropy are left out. None is given where a barrier is too low for the theory, or from a molecule that the method binds by under 3kT. They haven't been checked against measurements, and aren't rates of growth or etching.", "tables": [{"of": "From the gas over the saddle. It's for a free site and an ideal gas at 1 Torr, and holds while adsorbed molecules mostly desorb again. None is given where they would mostly fill the site.", "rates": [{"celsius": 150, "log10_per_second": {"r²SCAN+rVV10": 1.9, "HSE06-D3(BJ)": -0.6, "rev-vdW-DF2": -0.9, "RPBE": -12.9}, "spread_in_decades": 2.8}, {"celsius": 250, "log10_per_second": {"r²SCAN+rVV10": 1.3, "HSE06-D3(BJ)": -0.7, "rev-vdW-DF2": -1.0, "RPBE": -10.7}, "spread_in_decades": 2.3}, {"celsius": 350, "log10_per_second": {"r²SCAN+rVV10": 0.9, "HSE06-D3(BJ)": -0.8, "rev-vdW-DF2": -1.0, "RPBE": -9.2}, "spread_in_decades": 1.9}]}, {"of": "From the adsorbed complex over the saddle. The molecule can desorb instead, so this doesn't rank gases by how readily they react. Another stretch of the step rises by more than this barrier, so the whole step can be slower.", "rates": [{"celsius": 150, "log10_per_second": {"r²SCAN+rVV10": 4.8, "HSE06-D3(BJ)": 4.3, "rev-vdW-DF2": 4.5, "RPBE": null}, "spread_in_decades": 0.5}, {"celsius": 250, "log10_per_second": {"r²SCAN+rVV10": 6.1, "HSE06-D3(BJ)": 5.7, "rev-vdW-DF2": 5.8, "RPBE": null}, "spread_in_decades": 0.4}, {"celsius": 350, "log10_per_second": {"r²SCAN+rVV10": 6.9, "HSE06-D3(BJ)": 6.6, "rev-vdW-DF2": 6.8, "RPBE": null}, "spread_in_decades": 0.3}]}, {"of": "Backwards from the path's end over the saddle. The molecule can desorb instead, so this doesn't rank gases by how readily they react.", "rates": [{"celsius": 150, "log10_per_second": {"r²SCAN+rVV10": -20.3, "HSE06-D3(BJ)": -21.6, "rev-vdW-DF2": -20.5, "RPBE": null}, "spread_in_decades": 1.3}, {"celsius": 250, "log10_per_second": {"r²SCAN+rVV10": -14.3, "HSE06-D3(BJ)": -15.3, "rev-vdW-DF2": -14.5, "RPBE": null}, "spread_in_decades": 1.0}, {"celsius": 350, "log10_per_second": {"r²SCAN+rVV10": -10.2, "HSE06-D3(BJ)": -11.1, "rev-vdW-DF2": -10.3, "RPBE": null}, "spread_in_decades": 0.9}]}]}, "notes": ["The bond Al151–F79 is already made at the path's start, so the reagent is chemically bound there, and any barrier to that bond's forming is unknown."], "states": {"about": "All of these are r²SCAN+rVV10's, unless a key names another method. An atom's number is its place in the cell, and a bonded neighbour is any atom within about 1.3 times the sum of the covalent radii, which at a saddle can be a mere contact. Energies count from the surface before the step, with any arriving gas far away. An imaginary wavenumber is from DFT's curvature along a direction that the optimiser's model gave, so its size is a lower limit. Stiff vibrations are the harmonic ones above 1300 cm⁻¹, of the atoms around the reacting bonds alone. A slab's gap and edges are those of the whole thin slab at its k-points, surface states and underside included, so they aren't the material's own. Where a molecule has no bound empty level, its LUMO is a state of its box. The dipole is the whole cell's, and is positive where its positive end is on top.", "in_order": [{"state": "the surface before the step", "is": "a minimum", "lengths_Å": {"F79–Sn13": 1.87}, "bonded_neighbours_Å": {"Sn13": "F79 1.87, F80 1.89, F117 2.03, F78 2.03, F83 2.03, F92 2.03", "F79": "Sn13 1.87"}, "bader_charges_e": {"Sn13": 2.87, "F79": -0.66}, "gap_eV": {"r²SCAN+rVV10": 4.47, "HSE06-D3(BJ)": 5.94}, "band_edges_from_the_vacuum_eV": {"r²SCAN+rVV10": {"highest_filled": -11.32, "lowest_empty": -6.85}, "HSE06-D3(BJ)": {"highest_filled": -12.55, "lowest_empty": -6.61}}, "dipole_e_Å": 0.0}, {"state": "the arriving gas", "is": "a molecule of AlC₂H₆Cl", "lengths_Å": {"Al151–C157": 1.94}, "bonded_neighbours_Å": {"Al151": "C157 1.94, C153 1.94, Cl152 2.11", "C157": "H158 1.09, H159 1.09, H160 1.09, Al151 1.94"}, "bader_charges_e": {"Al151": 2.36, "C157": -0.77}, "homo_lumo_gap_eV": {"r²SCAN+rVV10": 5.82, "HSE06-D3(BJ)": 6.49}}, {"state": "the adsorbed complex", "is": "a minimum off the path, the lowest that was found with the gas whole, which may lie at another site", "energy_eV": -0.92, "lengths_Å": {"Al151–C157": 1.94, "Al151–F46": 1.94, "Al151–Sn4": 3.59}, "bonded_neighbours_Å": {"Sn4": "F47 1.89, F46 1.95, F40 2.01, F83 2.01, F56 2.01, F45 2.01", "F46": "Al151 1.94, Sn4 1.95", "Al151": "C157 1.94, C153 1.95, F46 1.94, Cl152 2.18", "C157": "H160 1.09, H159 1.09, H158 1.09, Al151 1.94"}, "bader_charges_e": {"Sn4": 2.88, "F46": -0.78, "Al151": 2.42, "C157": -0.74, "sum over the atoms from the gas": 0.14}, "gap_eV": {"r²SCAN+rVV10": 0.35, "HSE06-D3(BJ)": 1.05}, "dipole_e_Å": 0.17, "other_bonds_since_the_reactants": "F46–Al151 formed"}, {"state": "the path's start", "is": "a minimum", "energy_eV": -0.67, "lengths_Å": {"C157–Sn13": 4.11, "Al151–F79": 1.99, "Al151–C157": 1.96, "F79–Sn13": 1.93}}, {"state": "the saddle", "is": "a saddle", "energy_eV": -0.35, "lengths_Å": {"C157–Sn13": 3.08, "Al151–F79": 1.91, "Al151–C157": 2.0, "F79–Sn13": 1.97}, "angles_deg": {"Al151–C157–Sn13": 75, "F79–Sn13–C157": 66, "C157–Al151–F79": 95, "Sn13–F79–Al151": 112}, "imaginary_wavenumber_per_cm": 137, "bonded_neighbours_Å": {"Sn13": "F80 1.90, F79 1.97, F117 2.03, F78 2.03, F83 2.05, F92 2.05", "F79": "Al151 1.91, Sn13 1.97", "Al151": "F79 1.91, C153 1.94, C157 2.00, Cl152 2.10", "C157": "H158 1.09, H159 1.09, H160 1.10, Al151 2.00"}, "bader_charges_e": {"Sn13": 2.82, "F79": -0.79, "Al151": 2.44, "C157": -0.73}, "gap_eV": {"r²SCAN+rVV10": 0.64, "HSE06-D3(BJ)": 1.44}, "dipole_e_Å": -0.09}, {"state": "the path's end", "is": "a minimum", "energy_eV": -3.04, "lengths_Å": {"C157–Sn13": 2.1, "Al151–F79": 1.69, "Al151–C157": 4.04, "F79–Sn13": 3.77}, "bonded_neighbours_Å": {"Sn13": "F80 1.89, F92 2.08, F117 2.09, F78 2.10, F83 2.12, C157 2.10", "F79": "Al151 1.69", "Al151": "F79 1.69, F46 1.88, C153 1.93, Cl152 2.13", "C157": "H159 1.09, H160 1.09, H158 1.09, Sn13 2.10"}, "bader_charges_e": {"Sn13": 2.46, "F79": -0.89, "Al151": 2.49, "C157": -0.38}, "gap_eV": {"r²SCAN+rVV10": 1.54, "HSE06-D3(BJ)": 2.42}, "dipole_e_Å": 0.55, "other_bonds_since_the_reactants": "F46–Al151 formed"}, {"state": "the surface after the step", "is": "a minimum", "lengths_Å": {"C157–Sn13": 2.1}, "stiff_vibrations_per_cm": [1437, 1446, 3055, 3171, 3174], "bonded_neighbours_Å": {"Sn13": "F80 1.89, F92 2.09, F117 2.09, F83 2.09, F78 2.09, C157 2.10", "C157": "H160 1.09, H159 1.09, H158 1.09, Sn13 2.10"}, "bader_charges_e": {"Sn13": 2.47, "C157": -0.37}, "gap_eV": {"r²SCAN+rVV10": 3.85, "HSE06-D3(BJ)": 4.76}, "band_edges_from_the_vacuum_eV": {"r²SCAN+rVV10": {"highest_filled": -10.12, "lowest_empty": -6.28}, "HSE06-D3(BJ)": {"highest_filled": -10.79, "lowest_empty": -6.03}}, "dipole_e_Å": 0.51}, {"state": "the leaving gas", "is": "a molecule of AlCH₃ClF", "lengths_Å": {"Al151–F79": 1.64}, "stiff_vibrations_per_cm": [1443, 1443, 3034, 3100, 3123], "bonded_neighbours_Å": {"F79": "Al151 1.64", "Al151": "F79 1.64, C153 1.92, Cl152 2.09"}, "bader_charges_e": {"F79": -0.89, "Al151": 2.44}, "homo_lumo_gap_eV": {"r²SCAN+rVV10": 6.89, "HSE06-D3(BJ)": 7.41}}]}, "structures": {"about": "Positions in Å of the reacting groups and the atoms that hold them, with the vacuum along +z. The minima and saddles are r²SCAN+rVV10's. The slab is periodic in its plane, so two bonded atoms may be printed a cell apart.", "the path's start": "Sn13 6.42 0.00 15.46; F46 10.27 -1.35 17.42; F78 7.06 1.91 15.63; F79 6.38 -0.13 17.39; F80 6.43 0.03 13.58; F83 8.33 -0.63 15.58; F92 5.78 -1.90 15.51; F117 4.52 0.64 15.59; Al151 6.77 1.00 18.98; Cl152 6.31 -0.45 20.45; C153 8.68 1.29 18.63; H154 8.89 1.41 17.56; H155 9.06 2.19 19.12; H156 9.27 0.44 18.98; C157 5.40 2.37 18.66; H158 5.31 2.63 17.60; H159 4.43 2.02 19.00; H160 5.63 3.30 19.18", "the saddle": "Sn13 6.40 0.03 15.70; F46 10.23 -1.31 17.39; F78 7.23 1.89 15.57; F79 6.73 -0.67 17.51; F80 6.35 0.07 13.80; F83 8.34 -0.60 15.51; F92 5.75 -1.90 15.51; F117 4.43 0.48 15.70; Al151 6.88 0.73 18.80; Cl152 6.12 -0.15 20.55; C153 8.75 1.25 18.67; H154 9.08 1.39 17.64; H155 8.93 2.20 19.18; H156 9.41 0.50 19.12; C157 5.47 1.89 17.97; H158 5.37 2.38 17.01; H159 4.49 1.49 18.26; H160 5.70 2.72 18.65", "the path's end": "Sn13 6.42 -0.01 15.72; F46 10.33 -1.10 17.37; F78 7.08 1.98 15.58; F79 8.28 -2.61 17.71; F80 6.44 -0.01 13.83; F83 8.45 -0.63 15.55; F92 5.72 -1.96 15.56; F117 4.45 0.66 15.56; Al151 9.65 -2.30 18.64; Cl152 11.20 -3.75 18.44; C153 9.38 -1.32 20.28; H154 9.45 -0.24 20.11; H155 8.39 -1.51 20.71; H156 10.12 -1.57 21.04; C157 6.45 0.00 17.82; H158 5.54 0.52 18.14; H159 6.47 -1.03 18.14; H160 7.34 0.54 18.13"}, "notes_on_the_results": {"doubts": ["In the path's start the gap has closed, or nearly, so electrons have probably moved in a way that this functional and cell describe poorly.", "In the adsorbed complex, from which the barrier counts, the gas is bonded to F46 and not to the reacting site. In r²SCAN+rVV10 0.25 eV of that value is its move from there to the path's start."]}, "run_times": ["search for a molecule's low forms with the learned potential OrbMol-v2, 2 runs (7 to 10 atoms): 16 to 21 s each on 8 vCPUs (AMD EPYC).", "search for the step's paths with the learned potential PET-MAD and D3(BJ) (160 atoms): 7,985 s on 16 vCPUs (AMD EPYC).", "r²SCAN+rVV10 relaxation, with the learned potential PET-MAD choosing the steps, 11 runs (150 to 160 atoms): 49 to 672 s each on 16 vCPUs (AMD EPYC, Intel Xeon).", "r²SCAN+rVV10 single point, with a search for lower electronic states, 14 runs (150 to 160 atoms): 83 to 798 s each on 16 vCPUs (AMD EPYC, Intel Xeon).", "r²SCAN+rVV10 relaxation of a molecule in the DFT code, with the learned potential PET-MAD choosing the steps, 3 runs (7 to 10 atoms): 19 to 35 s each on 8 vCPUs (AMD EPYC).", "r²SCAN+rVV10 single point of a molecule in the DFT code, with a search for lower electronic states, 5 runs (7 to 10 atoms): 25 to 54 s each on 8 vCPUs (AMD EPYC, AMD EPYC 9755).", "r²SCAN+rVV10 search for saddles and their ends in the DFT code, with the learned potential PET-MAD choosing the steps (160 atoms): 1,687 s on 16 vCPUs (AMD EPYC).", "rev-vdW-DF2 single point of a molecule in the DFT code, with a search for lower electronic states, 4 runs (7 to 10 atoms): 18 to 45 s each on 8 vCPUs (AMD EPYC, Intel Xeon).", "RPBE single point of a molecule in the DFT code, with a search for lower electronic states, 4 runs (7 to 10 atoms): 11 to 24 s each on 8 vCPUs (AMD EPYC, Intel Xeon).", "HSE06-D3(BJ) single point of a molecule in the DFT code, with a search for lower electronic states, 4 runs (7 to 10 atoms): 32 to 42 s each on 8 vCPUs (AMD EPYC, AMD EPYC 9755).", "rev-vdW-DF2 single point, with a search for lower electronic states, 3 runs (150 to 153 atoms): 56 to 63 s each on 16 vCPUs (AMD EPYC).", "RPBE single point, with a search for lower electronic states, 3 runs (150 to 153 atoms): 42 to 62 s each on 16 vCPUs (AMD EPYC).", "HSE06-D3(BJ) single point, with a search for lower electronic states, 3 runs (150 to 153 atoms): 15 to 25 s each on one H200.", "rev-vdW-DF2 single points on 4 structures in the DFT code, with a search for lower electronic states (160 atoms): 1,286 s on 16 vCPUs (Intel Xeon).", "RPBE single points on 4 structures in the DFT code, with a search for lower electronic states (160 atoms): 327 s on 16 vCPUs (AMD EPYC).", "HSE06-D3(BJ) single points on 4 structures in the DFT code, with a search for lower electronic states (160 atoms): 85 s on one H100.", "r²SCAN+rVV10 force constants by finite differences in the DFT code, 5 runs (150 to 160 atoms): 397 to 4,519 s each on 16 vCPUs (AMD EPYC, Intel Xeon).", "r²SCAN+rVV10 force constants by finite differences in the DFT code, 2 runs (7 to 10 atoms): 241 to 388 s each on 8 vCPUs (AMD EPYC, Intel Xeon).", "search for bound states with the learned potential PET-MAD and D3(BJ) (160 atoms): 486 s on 16 vCPUs (Intel Xeon).", "ωB97M-V single point, with a search for lower electronic states, 2 runs (150 to 153 atoms): 40 to 49 s each on one H200.", "search for low forms with the learned potential PET-MAD and D3(BJ) (153 atoms): 5,844 s on 16 vCPUs (AMD EPYC).", "r²SCAN+rVV10 relaxation of a molecule in the DFT code, with the learned potential OrbMol-v2 choosing the steps, 2 runs (7 to 10 atoms): 19 to 20 s each on 16 vCPUs (AMD EPYC).", "a run of the DFT code that needed more memory, 2 runs (7 to 10 atoms): 33 to 47 s each on 8 vCPUs (AMD EPYC).", "ωB97M-V single point of a molecule in the DFT code, with a search for lower electronic states, 2 runs (7 to 10 atoms): 16 to 17 s each on one H200."]}